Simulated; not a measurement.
{"formula": "ZrV2", "space_group": "Fd-3m", "property": "altermagnetism and spin splitting", "method": {"name": "r²SCAN", "program": "The DFT code and BoltzTraP2 26.3.1", "known_error": "Its classing of a given order agreed with a second analysis for all 137 antiferromagnets in our tests, and r²SCAN overstated the largest splitting by 40% in the one metal that we set against photoemission (Yang et al., arXiv:2405.12575)."}, "notes": ["A mean splitting is over a k-mesh with points where symmetry allows no splitting, which in our tests made it typically 5% too low, and can hide most of a small one.", "The search can miss an order that alternates from cell to cell, which would be no altermagnet. In our tests on 166 altermagnets that such a search had put below all other sorts of order, a missed one cut that lead by over 25% in a quarter of them, and lay below the altermagnet in two.", "The remaining notes are on the crystal's structure and ground state.", "A real form can lie above another if it is made at high pressure or temperature. DFT can also misrank two forms, as r²SCAN puts rutile above anatase, and hcp Co above bcc.", "r²SCAN can give a metal moments that are too large, or that the real one lacks, and can choose the wrong order."], "caution": "The crystal's structure or ground state is in some doubt; see the notes after the results.", "values": {"is_altermagnet": true, "largest_spin_moment_within_a_sphere_μB": 1.18, "wave_type": "d", "mean_splitting_in_the_top_1_eV_of_filled_states_eV": 0.085, "mean_splitting_in_the_bottom_1_eV_of_empty_states_eV": 0.11, "largest_splitting_in_those_filled_states_eV": 0.567, "largest_spin_polarisation_of_a_current_percent": 17, "is_clearly_below_other_sorts_of_order": false, "best_other_order_less_best_altermagnet_meV_per_magnetic_atom": 0.4}, "structure": {"origin_choice": 2, "cell": {"a": 7.42}, "sites": [["Zr", "8a", 0.125, 0.125, 0.125], ["V", "16d", 0.5, 0.5, 0.5]], "relaxed_in": "r²SCAN", "starting_structure": "a measured one from the Crystallography Open Database"}, "ground_state": {"method": "r²SCAN", "program": "dft", "energy_above_hull_meV_per_atom": 63, "magnetic_order": "antiferromagnetic", "kind_of_order_is_decided_in_this_method": false}, "notes_on_the_results": {"notes": ["In the calculated order, spins are opposed in 2/3 of the V–V pairs at 2.62 Å. The real crystal's pattern can be another.", "It is an altermagnet, of d-wave type. No translation or inversion takes one spin's atoms to the other's, but a fourfold screw rotation does. So the two spins' bands are split, with a sign that changes across two surfaces through Γ. Of the orders that were searched, the best that isn't an altermagnet lies within 4 meV per V of it, which is too close to rank.", "The splittings leave out spin–orbit coupling, and are between each band and the same band of the other spin at its k-point. The largest splitting found in the top 1 eV of the filled states is 0.57 eV, between −0.19 and +0.38 eV from the Fermi level, at L. Bands are paired in order of energy, which understates a splitting where they cross. By BoltzTraP2, at 300 K and with one relaxation time for both spins, a current is polarised by up to 17%, one way along [0 1 1] and the other way along [0 1 −1].", "The remaining notes are on the crystal's structure and ground state.", "Another structure of this formula, one from the Materials Project in space group P6_3/mmc, lies 15 meV per atom below the crystal.", "The magnetic order is undecided, since the lowest states are too close to rank with confidence.", "In its magnetic order, a distortion strains the crystal by up to 0.3%, which is averaged out in the structure that is given."]}, "run_times": {"this_property": ["BoltzTraP2, band interpolation and Boltzmann transport for one spin (6 atoms, 9 bands, 308 irreducible k-points): 3 s on 16 vCPUs (AMD EPYC)."]}}